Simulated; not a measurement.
{"formula": "C12H16FNO5", "space_group": "P2_1", "property": "orbital make-up of the electronic states", "method": {"name": "r²SCAN+rVV10, with Löwdin's projections of the states", "program": "our DFT code", "known_error": "In our tests on 61 crystals, our DFT code and VASP agreed within 0.05 eV on a centre and 1 point on a share nine times in ten, but another choice of orbitals often changes a share by 10 to 60% of itself, and typically moves a centre by 0.1 eV, or by 0.3 for an early metal's d and 0.7 for a metal's p."}, "notes": ["Our DFT code projects the states on free atoms' orbitals, made orthogonal by Löwdin's method, and our own script averages over energy, so counts and shares are approximate.", "A shell's centre is the mean energy of the middle 80% of its filled states, over all its element's atoms, and its marks are the means around their 10% and 90% points. Its count includes its share of the bonds, so a formally empty shell has one too.", "Energies are from the valence-band top, and states are counted down to −12 eV. A shell may have gaps between its marks, so its centre is a mean and needn't be a level. Weight in a distant band can pull a mark far out, and the centre too.", "The shares of the highest filled and the lowest empty state are means over any states that are degenerate with them. Those within 0.3 eV can differ, since a flatter band nearby can outweigh that state.", "The rest of the states lies in shells that aren't named, such as most elements' outer s, or in no orbital, as between the atoms.", "The remaining notes are on the crystal's structure and ground state.", "In a crystal of molecules, the gap in r²SCAN+rVV10 was typically 35 to 45% narrower than by G₀W₀ in our tests."], "caution": "Some of these results are doubtful; see the notes after them.", "values": {"filled_shells": {"C 2p": {"electrons_per_atom": 2.6, "centre_eV": -5.71, "lower_mark_eV": -9.9, "upper_mark_eV": -1.6}, "H 1s": {"electrons_per_atom": 0.6, "centre_eV": -6.37, "lower_mark_eV": -10.4, "upper_mark_eV": -2.9}, "O 2p": {"electrons_per_atom": 4.7, "centre_eV": -4.65, "lower_mark_eV": -9.3, "upper_mark_eV": -1.6}, "N 2p": {"electrons_per_atom": 3.8, "centre_eV": -5.33, "lower_mark_eV": -10.3, "upper_mark_eV": -0.2}, "F 2p": {"electrons_per_atom": 5.3, "centre_eV": -6.27, "lower_mark_eV": -9.7, "upper_mark_eV": -3.5}}, "shares_within_0.3_eV_of_the_valence_band_top_percent": {"C 2p": 59, "N 2p": 33, "O 2p": 4, "H 1s": 1, "F 2p": 1, "the rest": 3}, "shares_within_0.3_eV_of_the_conduction_band_bottom_percent": {"C 2p": 86, "H 1s": 2, "N 2p": 1, "F 2p": 1, "the rest": 9}, "shares_of_the_highest_filled_state_percent": {"C 2p": 60, "N 2p": 33, "O 2p": 4, "H 1s": 1, "the rest": 2}, "shares_of_the_lowest_empty_state_percent": {"C 2p": 89, "F 2p": 1, "H 1s": 1, "the rest": 8}}, "structure": {"cell": {"a": 6.386, "b": 6.598, "c": 14.284, "beta": 103.2}, "sites": [["C", "2a", 0.0099, 0, 0.1698], ["C", "2a", 0.0194, 0.0768, 0.5809], ["C", "2a", 0.0478, 0.1764, 0.1215], ["C", "2a", 0.1212, 0.8219, 0.1572], ["C", "2a", 0.195, 0.9592, 0.6477], ["C", "2a", 0.193, 0.1734, 0.0622], ["C", "2a", 0.2464, 0.6576, 0.7464], ["C", "2a", 0.2647, 0.8272, 0.0986], ["C", "2a", 0.3057, -0.0014, 0.0499], ["C", "2a", 0.3709, 0.8969, 0.5965], ["C", "2a", 0.4225, 0.5838, 0.6982], ["C", "2a", 0.4658, 0.2604, 0.3396], ["H", "2a", 0.034, 0.8164, 0.8695], ["H", "2a", 0.0796, 0.4733, 0.4706], ["H", "2a", 0.0927, 0.1848, 0.54], ["H", "2a", 0.096, 0.3832, 0.7186], ["H", "2a", 0.096, 0.6835, 0.1939], ["H", "2a", 0.1714, 0.2162, 0.3628], ["H", "2a", 0.2194, 0.3115, 0.0255], ["H", "2a", 0.255, 0.6341, 0.3848], ["H", "2a", 0.2682, 0.0543, 0.7102], ["H", "2a", 0.3178, 0.7482, 0.8103], ["H", "2a", 0.2974, 0.8167, 0.5299], ["H", "2a", 0.3764, 0.3496, 0.2784], ["H", "2a", 0.4215, -0.0045, 0.0052], ["H", "2a", 0.4149, 0.3377, 0.6185], ["H", "2a", 0.4201, 0.1084, 0.5048], ["H", "2a", 0.4581, 1.0013, 0.2486], ["O", "2a", 0.0974, 0.7858, 0.6798], ["O", "2a", 0.1073, 0.684, 0.3661], ["O", "2a", 0.3247, 0.455, 0.6211], ["O", "2a", 0.3208, 0.1811, 0.3926], ["O", "2a", 0.4767, 0.075, 0.5736], ["N", "2a", 0.1345, 0.4891, 0.7714], ["F", "2a", 0.3731, 0.6542, 0.0894]], "relaxed_in": "r²SCAN+rVV10", "starting_structure": "a measured one from the Crystallography Open Database"}, "ground_state": {"method": "r²SCAN+rVV10", "program": "our DFT code", "energy_above_hull_meV_per_atom": 234, "magnetic_order": "none"}, "notes_on_the_results": {"notes": ["What a shell has below the lowest energy that is counted, as in the 2s bands of N, O and F, is left out, so its count can be short. That limit may run through a band here, so the marks and centres of H 1s and N 2p may depend on it."]}, "run_times": {"this_property": ["Our DFT code, r²SCAN+rVV10 single point with density of states (70 atoms, 48 k-points, 324-point k-mesh for the density of states): 4.3 min on 16 vCPUs (Intel Xeon)."]}}